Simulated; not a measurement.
{"formula": "Cu2Al2TeS3", "space_group": "C2", "property": "point defect", "of": {"defect": "Cu on Al's site"}, "method": {"name": "HSE06 supercell at one k-point, with the atoms held where r²SCAN left them after a search in PBEsol, and corrected for its size", "program": "VASP 6.6.1, with our DFT code for the band gap and the permittivities, and pydefect 0.10.1 for the correction"}, "notes": ["Charges from +4 to −4 were calculated, in a supercell of 48 atoms whose images lie 10.2 Å apart. There, at one mean-value k-point, away from Γ, VASP relaxed 30 defect structures with PBEsol, and then, with r²SCAN, the best at each charge that the defect held. A relaxation stops, often at its first step in the second functional, once it is predicted to gain under 4 meV more in the first or 8 meV in the second, and that gain is counted. One that runs out of steps may have up to 50 meV left. The size correction (after Kumagai and Oba) uses a static permittivity of 8.5 to 9.1 by axis.", "Each charge's spin was chosen at a k-point that splits degenerate levels, and in PBEsol unless another came close there, so a higher one may be the true one. Only the nearest neighbours are listed, so longer bonds may be left out.", "The remaining notes are on the crystal's structure and ground state.", "r²SCAN puts Cu's and Ag's filled d levels too high, so such a compound's gap is typically 0.6 to 1.1 eV too narrow, and can close."], "caution": "Some of these results are doubtful; see the notes after them.", "structure": {"cell": {"a": 12.073, "b": 5.477, "c": 5.485, "beta": 116.09}, "sites": [["Cu", "4c", 0.1373, 0, 0.8612], ["Al", "4c", 0.1321, 0.5441, 0.4006], ["Te", "2a", 0, 0.2658, 0], ["S", "2b", 0, 0.7727, 0.5], ["S", "4c", 0.25, 0.2785, 0.7402]], "relaxed_in": "r²SCAN", "starting_structure": "a calculated one from the Open Quantum Materials Database"}, "values": {"host_band_gap_eV": 2.38, "stable_charges": [0, -1, -2], "transition_levels": [{"charges": "0/-1", "above_valence_band_eV": null, "below_conduction_band_eV": null}, {"charges": "-1/-2", "above_valence_band_eV": 1.25, "below_conduction_band_eV": 1.13}]}, "ground_state": {"method": "r²SCAN", "program": "our DFT code", "energy_above_hull_meV_per_atom": 46, "magnetic_order": "none"}, "notes_on_the_results": {"notes": ["VASP then ran HSE06 on three of the defect's structures and on the perfect cell, with the atoms held. Those are the states that were stable in r²SCAN or might become so, with any other spin that lay lowest in PBEsol but that neither of the two could hold, and the hybrid hasn't tested any other charge. The valence-band top is the perfect cell's highest level, moved by r²SCAN's step from its k-point to the true top, and the gap of 2.4 eV is HSE06's by our DFT code. These values leave out spin–orbit coupling, which hardly changes the ground state's gap.", "A carrier is widely spread in the hybrid. In so small a cell its exchange with itself and the size correction then make its level too deep, so that isn't settled. In our tests such acceptors came out 0.15 to 0.35 eV deeper than measured.", "As the Fermi level rises through the gap, the defect's charge goes from 0 to −1, then −2. (0/−1) isn't settled, and came out 0.42 eV above the valence-band top and 1.96 eV below the conduction-band bottom. (−1/−2) lies 1.25 eV above the valence-band top and 1.13 eV below the conduction-band bottom. No positive state was found to be stable in the gap.", "Counting from the valence-band top, the study from r²SCAN's energies, in the same gap, has (0/−1) at 0.28 eV; (−1/−2) at 1.65 eV. Not all of that study's levels are settled.", "At a charge of −2, it has 3 S at 2.30 Å and 1 Te at 2.59 Å, where Al had 3 S at 2.29 Å and 1 Te at 2.57 Å. At a charge of −1, with one unpaired electron and 53% of the atoms' spin on one Cu and one Te, it has 3 S at 2.28 to 2.31 Å and 1 Te at 2.60 Å, where Al had 3 S at 2.29 Å and 1 Te at 2.57 Å. At a charge of 0, with two unpaired electrons and 37% of the atoms' spin on one Cu, one Te and one S, it has 3 S at 2.29 Å and 1 Te at 2.61 Å, where Al had 3 S at 2.29 Å and 1 Te at 2.57 Å.", "At a charge of 0 a carrier has a wide orbital, which in so small a cell gains up to 0.13 eV too much by exchange with itself, so it may be bound that much less.", "At a charge of −4 at least one starting structure didn't settle, or rearranged the whole cell, and is left out. Where Cu has a partly filled d or f shell, its levels are less sure, since its structures and spins come from semilocal functionals, and a hybrid too can misplace such a shell."], "on_the_method": {"known_error": "This sort of defect wasn't checked systematically, but donors' levels deeper than 0.1 eV were 0.3 eV from measured ones on average, and anion vacancies' 0.5 eV."}}, "run_times": {"this_property": ["Our DFT code, r²SCAN single point (8 atoms, 60 k-points): 9 s on 4 vCPUs (AMD EPYC).", "Our DFT code, HSE06 single point with band energies (8 atoms, 60 k-points, bands at 4 k-points): 75 s on 16 vCPUs (AMD EPYC).", "Our DFT code, r²SCAN single point with band energies (8 atoms, 128 k-points, bands at 4 k-points): 7 s on 4 vCPUs (AMD EPYC).", "Our DFT code, r²SCAN DFPT Γ-point phonons, permittivity and Born charges with their ground state (8 atoms, 96 k-points, further k-points of its own for the field's response): 49 s on 16 vCPUs (AMD EPYC).", "pydefect, finite-size charge corrections, 43 runs: 2 to 3 s each on 4 vCPUs, summing to 92 s.", "Its runs, timed or not, include those on the perfect crystal, and the semilocal search for the defect's structures."]}}